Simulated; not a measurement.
{"formula": "Sr2InSbTe5", "space_group": "Cmc2_1", "property": "effective masses", "method": {"name": "r²SCAN+rVV10 without spin–orbit coupling or phonons, as the bare bands' conductivity masses, averaged over each edge's carriers at 300 K", "program": "The DFT code and BoltzTraP2 26.3.1", "known_error": "In our tests against HSE06 with spin–orbit coupling, r²SCAN's mean masses were 8% off for the electrons of 12 semiconductors and 13% off for the holes of nine, which were mostly too light."}, "notes": ["A carrier's mass is the harmonic mean over directions.", "The distance to the next band is the least at one k-point, among the states within 0.1 eV of the edge.", "Spin–orbit coupling on its heavy atoms can change the masses markedly.", "Coordinates of k are in the reciprocal axes of the conventional cell.", "The remaining notes are on the crystal's structure and ground state.", "Without spin–orbit coupling, a narrow gap in r²SCAN+rVV10 of a compound of Sb, Te, Hg or Tl can be too wide as well as too narrow."], "structure": {"cell": {"a": 4.462, "b": 19.882, "c": 13.772}, "sites": [["Sr", "4a", 0, 0.1114, 0], ["Sr", "4a", 0, 0.1277, 0.3703], ["In", "4a", 0, 0.4361, 0.2382], ["Sb", "4a", 0, 0.216, 0.6605], ["Te", "4a", 0, 0.048, 0.6178], ["Te", "4a", 0, 0.2799, 0.0119], ["Te", "4a", 0, 0.3056, 0.3228], ["Te", "4a", 0, 0.3594, 0.6824], ["Te", "4a", 0, 0.4959, 0.9115]], "relaxed_in": "r²SCAN+rVV10", "starting_structure": "a calculated one from the Alexandria database"}, "values": {"electron_mass_mₑ": 0.24, "electron_masses_by_direction_mₑ": {"along a": 0.14, "along c": 0.27, "along b": 0.57}, "electron_density_of_states_mass_mₑ": 0.25, "effective_density_of_conduction_states_at_300_K_per_cm3": 3.2e+18, "conduction_bottom_at": "Γ", "distance_to_the_next_conduction_band_eV": 0.25, "hole_mass_mₑ": 0.38, "hole_masses_by_direction_mₑ": {"along a": 0.24, "along c": 0.27, "along b": 5.0}, "hole_density_of_states_mass_mₑ": 0.9, "effective_density_of_valence_states_at_300_K_per_cm3": 2.1e+19, "valence_top_at": "near k = (0.24, 0.83, 0)", "distance_to_the_next_valence_band_eV": 0.48}, "ground_state": {"method": "r²SCAN+rVV10", "program": "dft", "energy_above_hull_meV_per_atom": 17, "magnetic_order": "none"}, "run_times": {"this_property": ["r²SCAN+rVV10 single point with band energies, 7 runs (18 atoms, 80 k-points): from 21 s (bands at 1 k-point) to 2.0 min (bands at 320 k-points) on 16 vCPUs, summing to 9.7 min.", "BoltzTraP2, band interpolation and Boltzmann transport (18 atoms, 4 bands, 692 irreducible k-points): 15 s on 4 vCPUs (AMD EPYC).", "Together these used 2.6 vCPU-hours."]}}